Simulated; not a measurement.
{"formula": "TiTaW3", "space_group": "Cm", "property": "optical response and colour of a metal", "method": {"name": "r²SCAN", "program": "dft", "known_error": "In our tests on 21 metals, its reflectance near 633 nm missed the measured one by 4 percentage points in the median, but by 19 to 28 in copper, TiN and AuAl₂, and in an earlier test by 38 in VN."}, "notes": ["The spectrum is that of independent particles, without local fields or spin–orbit coupling. The free electrons' damping isn't calculated, but taken as 0.1 eV. The transitions between bands are smeared by 0.1 eV, and their lifetimes, which would smooth peaks and dips, are left out.", "A reflectance is a flat surface's at normal incidence, and the colour is that of its mirror reflection in daylight. They and ε are means over polarisations. The film is free-standing and has that mean ε, and the sunlight is AM1.5G. The sphere is far smaller than the wavelength, and a value for a range is a mean over photon energy.", "The lowest plasmon is taken as the first energy at which ε₁ rises through zero with an ε₂ under 2, or under 5 if that zero is sharp. The strongest peak of energy loss can lie far higher. Over 8 eV ε₁ often grazes zero, so the plasmon can be many eV wide, and another zero could have counted. Its energy hasn't been tested against measurement."], "structure": {"cell": {"a": 13.115, "b": 4.528, "c": 5.54, "beta": 97.91}, "sites": [["Ti", "2a", 0, 0, 0], ["Ti", "2a", 0.3913, 0, 0.7956], ["Ta", "2a", 0.1947, 0, 0.3963], ["Ta", "2a", 0.7945, 0, 0.0961], ["W", "2a", 0.1929, 0, 0.8941], ["W", "2a", 0.4006, 0, 0.2976], ["W", "2a", 0.5912, 0, 0.198], ["W", "2a", 0.5965, 0, 0.7004], ["W", "2a", 0.7971, 0, 0.5969], ["W", "2a", 0.9905, 0, 0.5019]], "relaxed_in": "r²SCAN", "starting_structure": "a calculated one from the Alexandria database"}, "values": {"unscreened_plasma_energy_of_free_electrons_eV": 4.4, "least_unscreened_plasma_energy_over_polarisations_eV": 4.25, "polarisation_of_plasmon_and_onset": "none, as they are those of the mean ε", "lowest_plasmon_eV": 23.75, "interband_onset_eV": null, "reflectance_percent": {"450 nm": 52, "550 nm": 55, "633 nm": 57, "650 nm": 58}, "permittivity_at_633_nm": {"ε1": -1.4, "ε2": 24}, "interband_ε2": {"0.5 eV": 140, "0.75 eV": 71, "1 eV": 40, "1.25 eV": 26, "1.5 eV": 24, "2 eV": 23, "3 eV": 18, "5 eV": 20}, "plasmonic_quality_−ε1/ε2_at_633_nm": 0.06, "colour_CIELAB": {"L*": 79, "a*": 1, "b*": 3, "C*": 3}, "sunlight_absorbed_by_an_opaque_piece_percent": 36, "daylight_through_a_10_nm_film_percent": 20, "width_of_hyperbolic_range_eV": 0.0, "absorption_of_a_small_sphere_in_water_um2_per_um3": {"400 to 700 nm": 12, "700 to 1350 nm": 4.6}, "mean_interband_ε2_from_800_to_2500_nm": 52}, "ground_state": {"method": "r²SCAN", "program": "dft", "energy_above_hull_meV_per_atom": 36, "magnetic_order": "none"}, "notes_on_the_results": {"notes": ["The free electrons' plasma energy is 4.40 eV (4.6 along c, 4.3 along b and 4.2 perpendicular to the bc plane). The mean ε₁ first rises through zero at 2.34 eV, but with an ε₂ of 20 that is too damped to count as a plasmon. The lowest zero that is sharp, or has little loss, is the plasmon at 23.75 eV.", "Up to 8 eV, the mean ε₂ of the transitions between bands has a local peak of 21 at 5.2 eV. It is already over 1 at 0.3 eV, the lowest energy that is looked at, so no onset is given. A clear window, in which it stays under 1 just above the plasmon, is looked for only where the plasmon lies under 5 eV.", "The absorption of a small sphere of it in water has no strong, clear peak between 0.5 and 5 eV, but rises to 25 μm² per μm³ by 5 eV. The sphere's plasmon needs ε₁ near −3.5 and a small ε₂.", "From 2.23 eV to 2.50 eV, ε₁ is negative for one polarisation and positive for another, and that is the widest of several such stretches. But to count as hyperbolic it has to be larger in size than ε₂ in both, and no such range is 0.05 eV wide. Within that stretch it comes nearest at 2.33 eV, where ε is −0.71 + 21i nearly perpendicular to the bc plane and 0.66 + 20i at 5° from c."]}, "run_times": {"this_property": ["r²SCAN single point with independent-particle optics (10 atoms, 392 k-points, 196-point k-mesh for the optics, 168 bands, k·p interpolation between the k-points): 69 s on 16 vCPUs (AMD EPYC)."]}}